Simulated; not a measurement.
{"material": "amorphous Fe₆₆Co₂₀Y₁₄", "nominal_atomic_percent": {"Co": 20.0, "Fe": 66.0, "Y": 14.0}, "how_its_cells_were_made": "The learned potential PET-OMat-S 1.0 cooled 4 melts of about 100 atoms (starting temperature 1600 to 1800 K) at 12 to 14 K/ps, with its pressure corrected to DFT's, to 45% of their starting temperature, and then to 300 K in a few ps. VASP, in r²SCAN at one k-point, with collinear spin from a ferromagnetic start, then relaxed each glass's atoms and volume at 0 K. So fast a quench leaves more disorder than a real glass has, and the composition may really crystallise or unmix.", "cell": "Number 3 of 4. One cell's values scatter about the glass's.", "atoms_in_the_cell": {"Co": 20, "Fe": 66, "Y": 14}, "structure": {"method": "A learned potential's quench, relaxed in r²SCAN by VASP.", "cubic_cell_side_angstrom": 11.273, "positions_angstrom": {"Co": [[0.84, 2.65, 2.61], [4.79, 7.48, 4.51], [6.24, 3.71, 5.15], [10.92, 2.25, 4.88], [3.6, 11.17, 1.16], [10.95, 6.3, 9.36], [7.79, 10.19, 0.52], [2.81, 3.42, 7.18], [2.81, 5.73, 4.01], [1.33, 4.77, 8.75], [8.93, 8.95, 4.14], [6.16, 5.76, 3.77], [3.65, 7.4, 6.61], [8.84, 8.48, 1.7], [10.78, 9.99, 2.86], [4.59, 1.98, 10.37], [5.17, 1.76, 1.65], [3.95, 11.23, 3.59], [7.19, 5.35, 8.52], [9.88, 4.1, 6.02]], "Fe": [[10.18, 11.19, 4.81], [9.47, 5.81, 7.58], [7.22, 7.69, 5.0], [1.49, 10.1, 4.25], [8.51, 1.34, 10.78], [11.01, 1.77, 0.48], [2.66, 9.11, 10.98], [9.59, 7.0, 5.47], [11.0, 7.67, 3.08], [2.47, 4.34, 2.23], [6.52, 1.76, 6.58], [9.65, 6.01, 1.05], [7.68, 1.4, 1.81], [8.4, 2.38, 4.61], [8.07, 5.18, 5.06], [5.5, 4.49, 9.87], [7.75, 7.55, 7.32], [1.7, 7.37, 8.84], [7.13, 3.61, 2.79], [5.03, 0.05, 5.95], [1.84, 9.31, 2.04], [3.2, 2.07, 3.01], [6.01, 9.79, 4.32], [7.62, 11.11, 5.5], [3.24, 3.67, 9.58], [4.31, 6.43, 2.4], [3.64, 11.08, 10.03], [1.84, 6.83, 2.04], [0.5, 3.3, 6.98], [3.78, 8.51, 8.77], [4.3, 1.55, 7.94], [8.2, 10.83, 3.11], [4.66, 3.95, 3.35], [6.77, 2.35, 9.05], [9.06, 9.5, 6.61], [9.2, 3.38, 1.4], [7.76, 3.77, 7.03], [0.02, 10.52, 7.05], [5.26, 3.76, 7.52], [6.59, 8.25, 2.6], [1.27, 0.43, 2.37], [1.43, 9.84, 8.99], [6.0, 6.04, 6.43], [1.15, 10.98, 0.08], [5.63, 7.0, 8.74], [2.08, 3.56, 4.73], [1.78, 8.87, 6.74], [4.1, 8.94, 2.67], [8.55, 6.62, 3.13], [4.31, 2.4, 5.42], [10.03, 1.41, 2.85], [6.21, 0.51, 11.08], [3.65, 5.66, 8.13], [5.62, 8.7, 6.65], [6.81, 3.01, 0.21], [2.55, 1.99, 0.55], [3.44, 10.52, 7.63], [9.89, 11.07, 1.03], [11.11, 8.76, 5.28], [4.06, 4.93, 5.7], [6.11, 1.34, 3.94], [4.42, 3.83, 0.83], [3.66, 9.51, 5.28], [10.71, 8.13, 7.8], [5.94, 10.75, 2.09], [2.11, 7.88, 4.24]], "Y": [[9.26, 3.92, 9.74], [3.39, 6.33, 10.89], [8.4, 7.48, 10.0], [1.33, 1.54, 9.12], [6.49, 10.66, 8.44], [10.84, 4.85, 3.47], [5.43, 8.92, 11.23], [9.36, 1.45, 7.27], [6.78, 5.74, 0.93], [0.05, 8.19, 0.15], [1.98, 0.91, 5.78], [9.87, 10.48, 9.55], [0.73, 4.45, 0.13], [1.07, 6.02, 6.33]]}}, "density": {"method": "The volume that VASP's r²SCAN gave after the learned potential's quench.", "known_error": "Against 31 measured amorphous metals it was 3% high on average, and its root-mean-square error in a change was 9%.", "g_per_cm3": 7.08}}